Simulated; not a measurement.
{"formula": "Hf6FeAs2", "space_group": "P-62m", "property": "relaxed structure and formation energy", "method": {"name": "r²SCAN", "program": "dft", "known_error": "On magnetic metals in our tests, it missed measured formation enthalpies by 0.08 eV per atom and volumes by 2% on average. Its competing phases and elements may have used any of our builds. Put on one zero, their energies agreed within 0.13 meV per atom in nine of ten, but about one magnetic run in fifty ended in another state."}, "notes": ["A learned potential took the relaxation's first steps, and DFT finished it. No distortion of lower symmetry was looked for, except any that an order of spins or orbitals brings, so the crystal may be unstable against one.", "The values with spin–orbit coupling rest on a further run, with no atom moved and the spins started along c. All the others leave it out.", "The hull is built from a list of measured and predicted phases of these elements, in the same method. Most of those were relaxed by a learned potential and then loosely by DFT, which in a few left the potential's cell as it was.", "In our tests the cohesive energies of 22 transition metals missed by 0.4 eV per atom on average, and a compound carries its elements' errors in proportion.", "The states at the Fermi level are averaged over about 0.1 eV.", "A label such as Hf1 counts that element's sites, in the structure's order.", "Our list of phases has no other structure of this formula, so none was compared.", "r²SCAN puts the magnetic metals Cr, Fe and Co too low in energy beside many of their compounds, so one that has been made can seem unstable, most of all where that element is among its competing phases. In our tests, the formation energies of CoSb, Co₂P, Zr₂Co, HfCo₂, FeGe, FeSi and Cr₃Si lay about 0.1 to 0.2 eV per atom above measured ones, but those of Pt's alloys with Cr or Fe (CrPt₃, FePt, FePt₃ and Fe₃Pt) lay about as far below.", "r²SCAN can give a metal moments that are too large, or that the real one lacks, and can choose the wrong order."], "caution": "Some of these results are doubtful; see the notes after them.", "structure": {"cell": {"a": 7.428, "c": 3.53}, "sites": [["Hf", "3f", 0.4092, 0, 0], ["Hf", "3g", 0.753, 0, 0.5], ["Fe", "1a", 0, 0, 0], ["As", "2d", "1/3", "2/3", 0.5]], "relaxed_in": "r²SCAN", "before_relaxation": {"source": "a calculated one from the Open Quantum Materials Database", "space_group": "P-62m", "cell": {"a": 7.474, "c": 3.498}, "sites": [["Hf", "3f", 0.4078, 0, 0], ["Hf", "3g", 0.7528, 0, 0.5], ["Fe", "1a", 0, 0, 0], ["As", "2d", "1/3", "2/3", 0.5]]}}, "values": {"formation_energy_eV_per_atom": -0.634, "energy_above_hull_meV_per_atom": 38, "cohesive_energy_eV_per_atom": 6.03, "band_gap_eV": 0.0, "states_at_fermi_level_per_eV_per_atom": 0.57, "unenhanced_sommerfeld_coefficient_mJ_per_K2_per_mol_of_atoms": 1.35, "density_g_per_cm3": 12.57, "volume_Å3_per_atom": 18.75, "magnetic_order": "antiferromagnetic", "kind_of_order_is_decided_in_this_method": false, "net_moment_μB_per_formula_unit": 0.0, "formation_energy_with_spin_orbit_eV_per_atom": -0.639, "band_gap_with_spin_orbit_eV": 0.0, "states_at_fermi_level_with_spin_orbit_per_eV_per_atom": 0.58, "dimensions_of_bonding": 3, "is_polar": false, "nearest_neighbours_Å": {"Hf–Fe": 2.55, "Hf–As": 2.85}, "neighbours": {"Hf1": "4 As at 2.86 Å, 1 Fe at 3.04 Å and 8 Hf (2 at 3.10, 4 at 3.18 and 2 at 3.53 Å)", "Hf2": "2 Fe at 2.55 Å (88° apart), 2 As at 2.85 Å and 10 Hf (2 at 3.10, 6 at 3.18 and 2 at 3.53 Å)", "Fe": "9 Hf (6 at 2.55 and 3 at 3.04 Å)", "As": "9 Hf (3 at 2.85 and 6 at 2.86 Å)"}, "shortest_distances_of_other_pairs_Å": {"Fe–Fe": 3.53}, "lowest_mixture_of_other_formulas": [{"formula": "Hf3As", "space_group": "C2/c", "share_of_atoms": 0.667, "formation_energy_eV_per_atom": -0.719, "structure_is_from": "the Materials Project"}, {"formula": "Hf2As", "space_group": "Pnnm", "share_of_atoms": 0.167, "formation_energy_eV_per_atom": -0.904, "structure_is_from": "the Materials Project"}, {"formula": "HfFe2", "space_group": "Fd-3m", "share_of_atoms": 0.167, "formation_energy_eV_per_atom": -0.256, "structure_is_from": "the Materials Project"}], "energy_above_that_mixture_meV_per_atom": 38}, "notes_on_the_results": {"notes": ["Through its 4 As, Hf1 shares edges with 8 Hf, and corners with 16 Hf (Hf–As–Hf 68 to 142°). Through its 2 As, Hf2 shares edges with 2 Hf, and corners with 12 Hf (Hf–As–Hf 68 to 142°). That count leaves out Fe.", "The formation energy is relative to hcp Hf, ferromagnetic bcc Fe and black As (not its usual form).", "The relaxed crystal is itself among the listed phases, one built by analogy with a form of Hf₆FeSb₂.", "The magnetic order is undecided, since the lowest states are too close to rank with confidence.", "In its magnetic order, a distortion shifts atoms by up to 0.06 Å, which is averaged out in the structure that is given."]}, "run_times": {"relaxation_and_ground_state": ["The learned potential PET-OMat, first guess at the structure, which DFT may not use (9 atoms): 10 s on 4 vCPUs (AMD EPYC).", "r²SCAN single point, 14 runs (9 atoms): from 19 s (63 k-points, spin-polarised) to 1.7 min (672 k-points, spin-polarised) on 4 vCPUs (AMD EPYC), summing to 11 min.", "r²SCAN single point, 12 runs (spin-polarised): from 31 s (18 atoms, 150 k-points, light settings) to 6.5 min (36 atoms, 168 k-points) on 16 vCPUs (AMD EPYC), summing to 26 min.", "r²SCAN relaxation, 7 runs (spin-polarised): from 28 s (9 atoms, 275 k-points, 6 steps) to 12 min (36 atoms, 64 k-points, 9 steps) on 16 vCPUs (AMD EPYC), summing to 25 min.", "r²SCAN single point with band energies (36 atoms, 168 k-points, bands at 93 k-points, spin-polarised): 4.7 min on 16 vCPUs (AMD EPYC).", "r²SCAN single point with density of states (36 atoms, 30 k-points, 240-point k-mesh for the density of states, spin-polarised): 97 s on 16 vCPUs (AMD EPYC).", "r²SCAN+SOC single point with density of states (36 atoms, 30 k-points, 240-point k-mesh for the density of states): 12 min on 16 vCPUs (AMD EPYC).", "Together these used 19 vCPU-hours."]}}